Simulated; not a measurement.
{"formula": "Sr3La3Si4", "space_group": "Amm2", "property": "electric field gradients and quadrupole couplings", "method": {"name": "r²SCAN", "program": "dft", "known_error": "These runs use the DFT code's usual PAW data, as the ground state did."}, "notes": ["The gradients are for atoms at rest. Vzz is the tensor's principal value of largest size. A coupling is the size of eQVzz/h, for the isotope's tabulated quadrupole moment Q (Stone, IAEA, INDC(NDS)-0833, 2021). A site's number counts its element's sites in the structure's order.", "The gradients are those of the magnetic state, whose order, uneven filling of the orbitals or slight distortion can give a site a gradient or an asymmetry that the structure's symmetry forbids. Where it makes a site's atoms differ, the largest is given. An NQR line leaves out the hyperfine field of that order, which would split it."], "caution": "The crystal's structure or ground state is in some doubt; see the notes after the results.", "values": {"sites": {"Sr1": {"Vzz_1e21_V_per_m2": 4.4, "asymmetry": 0.77, "isotope": "87Sr", "quadrupole_coupling_size_MHz": 32.5, "highest_NQR_line_MHz": 5.14}, "Sr2": {"Vzz_1e21_V_per_m2": 4.79, "asymmetry": 0.45, "isotope": "87Sr", "quadrupole_coupling_size_MHz": 35.4, "highest_NQR_line_MHz": 5.8}, "La1": {"Vzz_1e21_V_per_m2": 8.27, "asymmetry": 0.04, "Vzz_axis": "along b", "isotope": "139La", "quadrupole_coupling_size_MHz": 41.2, "highest_NQR_line_MHz": 8.82}, "La2": {"Vzz_1e21_V_per_m2": 10.8, "asymmetry": 0.23, "Vzz_axis": "along c", "isotope": "139La", "quadrupole_coupling_size_MHz": 54.0, "highest_NQR_line_MHz": 11.5}, "Si1": {"Vzz_1e21_V_per_m2": 2.94, "asymmetry": 0.16}, "Si2": {"Vzz_1e21_V_per_m2": 2.49, "asymmetry": 0.21}, "Si3": {"Vzz_1e21_V_per_m2": 2.62, "asymmetry": 0.06}}}, "structure": {"cell": {"a": 4.603, "b": 11.262, "c": 11.482}, "sites": [["Sr", "2a", 0, 0, 0], ["Sr", "4e", 0.5, 0.2479, 0.0766], ["La", "2a", 0, 0, 0.6544], ["La", "4d", 0, 0.174, 0.328], ["Si", "2b", 0.5, 0, 0.2275], ["Si", "2b", 0.5, 0, 0.437], ["Si", "4e", 0.5, 0.1085, 0.8198]], "relaxed_in": "r²SCAN", "starting_structure": "a calculated one from the Alexandria database"}, "ground_state": {"method": "r²SCAN", "program": "dft", "energy_above_hull_meV_per_atom": 36, "magnetic_order": "antiferromagnetic"}, "notes_on_the_results": {"notes": ["At Sr1, Sr2, Si1, Si2 and Si3, a coarser mesh of k-points may change the gradient by up to a quarter, or by 0.04 × 10²¹ V/m² where it is small.", "The remaining notes are on the crystal's structure and ground state.", "Only some starts reach its moments, and DFT often gives such a metal moments that the real one lacks, so this one's may not be real."]}, "run_times": {"this_property": ["r²SCAN single point with electric field gradients (20 atoms, 350 k-points, spin-polarised): 3.2 min on 16 vCPUs (Intel Xeon).", "r²SCAN single point with electric field gradients on a coarser k-mesh as a check (20 atoms, 144 k-points, spin-polarised): 12 min on 4 vCPUs (Intel Xeon).", "Together these used 1.7 vCPU-hours."]}}